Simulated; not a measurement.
{"material": "amorphous Hf₅₂Al₄₀La₈ oxide", "family": "amorphous high-κ oxides", "design": {"base": "Hf", "second": "Al", "second_percent": 40, "third": "La", "third_percent": 8, "fourth": null, "fourth_percent": 0, "nitrogen": 0}, "nominal_atomic_percent": {"Al": 14.49, "Hf": 18.84, "La": 2.9, "O": 63.77}, "method": "One cell of this glass, which learned potentials quenched from the melt and DFT then relaxed. One cell's values scatter about the glass's. Springs kept the hot anions from pairing. So fast a quench leaves more disorder than a real glass has, and the composition may really crystallise or unmix. VASP then calculated the cells in r²SCAN+rVV10 at one k-point, without spin. A cell counts as relaxed if no force is over 0.15 eV/Å. A learned potential proposes how the ions follow a strain or a field, and directions in which it slides are pinned. That can leave one cell's modulus a fifth too high. The moduli are Voigt's averages, an upper bound. Neighbours are counted within 1.32 times the cation's usual distance to its three nearest anions, and their means are over the cations. The mean bond length averages each kind of bond's median. The formation energy is from the elements' crystals and molecules, whose runs had their own cutoff and k-meshes, with no correction. The electrons' responses are plain r²SCAN's. The spectrum is of independent electrons on a finer mesh, with the empty bands raised by HSE06's shift. Tauc's line is fitted where α is 30,000 to 200,000 per cm, and no gap is given where it ends well below the cells' lowest transitions. The index is at 633 nm, from ε∞ in a finite field, with that spectrum's dispersion.", "check_against_measurements": {"summary": "Against measurements on dense films and bulk glasses of oxides and oxynitrides, this method's mean error, and its root-mean-square error in a change, were: density 1% low and 5% (45 cases); Young's modulus 18% low and 21% (29 cases); index 1% high and 3% (34 cases); dielectric constant κ 3% low and 37% (76 cases); Tauc gap 13% low and 23% (31 cases, and 1 with no value). Over amorphous materials of all sorts, they were 1% high and 2% for 50 bond lengths, and 1% high and 13% for 53 coordination numbers. No formation energy or thermal conductivity was compared.", "properties": {"density": {"bar": "met", "least_change_taken_as_resolved": "12%"}, "Young's modulus": {"bar": "missed, with an error in a change of 21% (23% among films), against a bar of 11% and 64% for predicting no change", "least_change_taken_as_resolved": "26%"}, "refractive index": {"bar": "missed, with an error in a change of 4.1% among films, against a bar of 3.5% and 19% for predicting no change", "least_change_taken_as_resolved": "7%"}, "dielectric constant κ": {"bar": "missed, with an error in a change of 37% (45% among films), against a bar of 15% and 90% for predicting no change", "least_change_taken_as_resolved": "57%"}, "Tauc gap": {"bar": "missed, with an error in a change of 23%, against a bar of 9% and 39% for predicting no change", "least_change_taken_as_resolved": "26%"}, "mean bond length": {"bar": "missed, with an error in a change of 2.7% among films, against a bar of 2% and 22% for predicting no change", "least_change_taken_as_resolved": "4%"}, "mean coordination number": {"bar": "missed, with an error in a change of 13% (15% among films), against a bar of 10% and 69% for predicting no change", "least_change_taken_as_resolved": "17%"}}}, "atoms_in_the_cell": {"Al": 15, "Hf": 19, "La": 3, "O": 65}, "density_g_per_cm3": 6.97, "youngs_modulus_gpa": 141.401, "mean_coordination": 5.865, "mean_bond_length_angstrom": 2.068, "formation_energy_ev_per_atom": -3.529, "static_dielectric_constant": 14.729, "refractive_index": 1.933, "tauc_gap_ev": 5.717, "bulk_modulus_gpa": 127.345, "shear_modulus_gpa": 53.767, "electronic_dielectric_constant": 3.645, "hse06_gap_between_levels_at_gamma_ev": 5.174, "failures": [], "structure_from_the_learned_potential": {"cubic_cell_side_angstrom": 10.798, "positions_angstrom": {"Al": [[9.656, 5.934, 1.143], [7.372, 3.328, 7.58], [5.507, 3.963, 2.014], [7.187, 5.831, 10.09], [1.536, 6.218, 10.745], [10.51, 3.479, 2.879], [9.308, 1.1, 5.88], [0.482, 8.674, 10.649], [3.431, 4.256, 10.778], [4.728, 6.879, 0.764], [2.344, 7.416, 8.002], [7.09, 0.37, 7.979], [10.098, 4.053, 6.532], [2.733, 9.623, 1.571], [8.545, 5.001, 4.667]], "Hf": [[5.299, 8.874, 7.158], [10.175, 0.084, 2.462], [2.174, 3.769, 8.138], [8.175, 8.943, 10.598], [4.209, 0.441, 4.546], [1.225, 9.541, 6.088], [7.348, 6.883, 2.38], [10.438, 3.801, 9.995], [0.165, 7.859, 3.034], [3.282, 10.194, 9.424], [7.471, 2.008, 3.197], [7.545, 1.519, 0.01], [4.613, 3.554, 5.186], [1.516, 2.502, 4.904], [5.12, 5.465, 8.127], [4.646, 1.932, 7.963], [5.54, 9.736, 1.919], [1.246, 6.117, 5.438], [9.734, 6.821, 8.352]], "La": [[10.476, 0.363, 8.891], [8.323, 8.566, 5.274], [4.147, 7.302, 4.146]], "O": [[3.708, 10.241, 2.922], [5.215, 10.704, 8.339], [10.023, 10.074, 0.547], [6.537, 2.027, 8.882], [3.86, 8.421, 8.535], [3.421, 2.323, 4.119], [1.006, 4.131, 3.907], [5.98, 3.5, 3.697], [10.513, 2.357, 5.979], [8.269, 3.982, 6.175], [1.694, 4.429, 10.169], [9.561, 6.264, 2.921], [7.033, 10.494, 0.768], [2.122, 0.323, 5.253], [4.054, 3.44, 1.299], [9.185, 2.275, 10.016], [8.898, 7.733, 1.182], [7.909, 5.422, 0.833], [6.682, 2.8, 1.298], [8.628, 7.177, 6.864], [6.29, 8.016, 0.764], [6.356, 8.439, 3.322], [3.59, 5.216, 5.103], [5.638, 3.785, 6.988], [4.188, 10.28, 0.414], [0.373, 1.784, 3.209], [1.846, 6.879, 3.651], [8.118, 10.698, 9.334], [0.703, 6.817, 7.385], [5.519, 5.797, 2.072], [3.05, 1.293, 8.932], [10.424, 4.191, 1.275], [10.35, 5.894, 10.275], [8.834, 3.609, 3.545], [1.773, 9.9, 0.009], [0.7, 7.32, 1.113], [10.023, 8.656, 9.36], [2.538, 7.835, 6.161], [9.454, 9.27, 3.296], [7.885, 7.292, 9.442], [0.121, 8.074, 5.094], [8.145, 1.578, 7.131], [1.637, 7.56, 9.646], [4.578, 9.439, 5.459], [10.104, 5.445, 5.387], [1.131, 9.648, 2.518], [3.869, 8.132, 1.746], [3.216, 5.946, 0.47], [8.677, 0.804, 4.299], [10.168, 10.446, 6.479], [9.873, 4.625, 8.209], [3.084, 5.729, 8.011], [4.081, 3.713, 9.157], [3.152, 2.778, 6.685], [7.348, 6.206, 4.281], [0.692, 2.552, 8.785], [8.759, 1.409, 1.739], [5.956, 0.579, 3.298], [1.622, 9.812, 8.008], [7.108, 9.727, 6.937], [5.237, 1.466, 6.027], [5.425, 6.086, 10.044], [5.561, 6.933, 6.866], [1.182, 4.251, 6.473], [7.123, 4.683, 8.763]]}}, "structure_relaxed_by_dft": {"cubic_cell_side_angstrom": 10.776, "positions_angstrom": {"Al": [[9.648, 5.931, 1.15], [7.377, 3.333, 7.549], [5.493, 3.953, 2.007], [7.174, 5.809, 10.067], [1.523, 6.179, 10.726], [10.523, 3.477, 2.883], [9.292, 1.099, 5.867], [0.477, 8.641, 10.631], [3.419, 4.231, 10.759], [4.717, 6.865, 0.749], [2.343, 7.387, 8.006], [7.06, 0.373, 7.957], [10.089, 4.033, 6.519], [2.729, 9.612, 1.551], [8.563, 5.021, 4.64]], "Hf": [[5.255, 8.853, 7.157], [10.145, 0.092, 2.457], [2.176, 3.685, 8.147], [8.162, 8.921, 10.582], [4.229, 0.447, 4.515], [1.215, 9.514, 6.084], [7.335, 6.862, 2.379], [10.398, 3.787, 9.978], [0.158, 7.847, 3.04], [3.26, 10.232, 9.394], [7.47, 2.028, 3.188], [7.512, 1.502, 0.009], [4.617, 3.562, 5.17], [1.545, 2.479, 4.912], [5.101, 5.449, 8.108], [4.655, 1.949, 7.923], [5.529, 9.722, 1.908], [1.278, 6.078, 5.448], [9.706, 6.792, 8.326]], "La": [[10.427, 0.353, 8.871], [8.289, 8.571, 5.265], [4.136, 7.312, 4.145]], "O": [[3.689, 10.198, 2.924], [5.173, 10.705, 8.315], [9.997, 10.054, 0.535], [6.525, 2.025, 8.86], [3.825, 8.433, 8.548], [3.439, 2.321, 4.101], [1.046, 4.114, 3.909], [5.986, 3.506, 3.685], [10.509, 2.339, 5.969], [8.263, 3.972, 6.14], [1.687, 4.388, 10.152], [9.514, 6.243, 2.943], [7.037, 10.459, 0.79], [2.112, 0.322, 5.244], [4.034, 3.415, 1.31], [9.159, 2.257, 10.023], [8.899, 7.712, 1.187], [7.9, 5.413, 0.831], [6.663, 2.795, 1.292], [8.609, 7.143, 6.827], [6.282, 8.001, 0.763], [6.341, 8.428, 3.317], [3.566, 5.211, 5.107], [5.637, 3.782, 6.969], [4.175, 10.302, 0.407], [0.381, 1.777, 3.197], [1.85, 6.882, 3.661], [8.065, 10.659, 9.319], [0.704, 6.819, 7.369], [5.505, 5.784, 2.056], [3.014, 1.371, 8.889], [10.424, 4.196, 1.28], [10.323, 5.876, 10.249], [8.845, 3.602, 3.537], [1.768, 9.872, 10.776], [0.68, 7.268, 1.122], [9.999, 8.628, 9.339], [2.552, 7.84, 6.174], [9.425, 9.252, 3.284], [7.87, 7.271, 9.423], [0.12, 8.062, 5.089], [8.141, 1.575, 7.128], [1.616, 7.529, 9.635], [4.569, 9.431, 5.446], [10.121, 5.42, 5.377], [1.124, 9.625, 2.493], [3.863, 8.125, 1.71], [3.21, 5.924, 0.457], [8.656, 0.805, 4.291], [10.133, 10.415, 6.46], [9.837, 4.607, 8.191], [3.069, 5.701, 8.007], [4.101, 3.712, 9.145], [3.168, 2.78, 6.638], [7.312, 6.186, 4.277], [0.649, 2.527, 8.769], [8.73, 1.395, 1.733], [5.945, 0.586, 3.277], [1.615, 9.842, 8.002], [7.062, 9.711, 6.927], [5.263, 1.476, 5.997], [5.416, 6.09, 10.011], [5.511, 6.925, 6.829], [1.187, 4.225, 6.501], [7.111, 4.667, 8.744]]}}, "run_times": ["melt and quench on the learned potential PET-MAD-S 1.6 (with VASP's single points, to correct its pressure), 6 runs (97 to 102 atoms): 8,174 to 13,099 s each on 4 vCPUs (AMD EPYC).", "r²SCAN+rVV10 relaxation in VASP, 6 runs (97 to 102 atoms): 260 to 611 s each on 16 vCPUs (AMD EPYC, Intel Xeon).", "r²SCAN response to a field in VASP, 4 runs (97 to 102 atoms): 1,410 to 2,340 s each on 16 vCPUs (AMD EPYC, Intel Xeon).", "r²SCAN+rVV10 force constants in VASP, 4 runs (97 to 102 atoms): 652 to 970 s each on 16 vCPUs (AMD EPYC).", "r²SCAN+rVV10 elastic constants in VASP, 6 runs (97 to 102 atoms): 1,179 to 2,911 s each on 16 vCPUs (AMD EPYC).", "HSE06 levels in VASP, 4 runs (97 to 102 atoms): 226 to 531 s each on 16 vCPUs (AMD EPYC, Intel Xeon).", "r²SCAN optical spectrum in VASP, 4 runs (97 to 102 atoms): 616 to 1,304 s each on 16 vCPUs (AMD EPYC)."]}